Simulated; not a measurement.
{"formula": "RuSbTe", "space_group": "Pmn2_1", "property": "orbital make-up of the electronic states", "method": {"name": "r²SCAN, with Löwdin's projections of the states", "program": "our DFT code", "known_error": "In our tests on 61 crystals, our DFT code and VASP agreed within 0.05 eV on a centre and 1 point on a share nine times in ten, but another choice of orbitals often changes a share by 10 to 60% of itself, and typically moves a centre by 0.1 eV, or by 0.3 for an early metal's d and 0.7 for a metal's p."}, "notes": ["Our DFT code projects the states on free atoms' orbitals, made orthogonal by Löwdin's method, and our own script averages over energy, so counts and shares are approximate.", "A shell's centre is the mean energy of the middle 80% of its filled states, over all its element's atoms, and its marks are the means around their 10% and 90% points. Its count includes its share of the bonds, so a formally empty shell has one too.", "Energies are from the Fermi level, and states are counted down to −12 eV, or −17 for Sb 5s, Sb 5p, Te 5s and Te 5p. A shell may have gaps between its marks, so its centre is a mean and needn't be a level. Weight in a distant band can pull a mark far out, and the centre too.", "Densities of states are of both spins, and are converged to about 5%, except beside narrow peaks and in dips. Those at the Fermi level are averaged over about 0.1 eV, so beside a steep edge they take in its tail.", "The rest of the states lies in shells that aren't named, such as most elements' outer s, or in no orbital, as between the atoms. Most metals' empty p shells aren't projected on, so their neighbours' counts and shares take in part of that weight.", "These states are calculated without spin–orbit coupling, which would split Sb 5p and Te 5p."], "caution": "The crystal's structure or ground state is in some doubt; see the notes after the results.", "structure": {"cell": {"a": 3.675, "b": 6.573, "c": 5.613}, "sites": [["Ru", "2a", 0, 0.2466, 0], ["Sb", "2a", 0, 0.6041, 0.2054], ["Te", "2a", 0, 0.883, 0.802]], "relaxed_in": "r²SCAN", "starting_structure": "a calculated one from the Open Quantum Materials Database"}, "values": {"filled_shells": {"Ru 4d": {"electrons_per_atom": 7.6, "centre_eV": -2.19, "lower_mark_eV": -4.7, "upper_mark_eV": -0.6}, "Sb 5s": {"electrons_per_atom": 1.7, "centre_eV": -9.35, "lower_mark_eV": -11.1, "upper_mark_eV": -5.7}, "Sb 5p": {"electrons_per_atom": 3.1, "centre_eV": -3.16, "lower_mark_eV": -6.5, "upper_mark_eV": -1.0}, "Te 5s": {"electrons_per_atom": 1.7, "centre_eV": -11.94, "lower_mark_eV": -13.0, "upper_mark_eV": -7.7}, "Te 5p": {"electrons_per_atom": 4.0, "centre_eV": -3.78, "lower_mark_eV": -6.1, "upper_mark_eV": -1.2}}, "states_at_the_fermi_level_per_eV_per_atom": 0.48, "mean_states_per_eV_per_atom_in_ranges_from_the_fermi_level": {"−1.5 to 0 eV": 0.82, "−0.3 to 0 eV": 0.71, "0 to 0.3 eV": 0.4, "0 to 1.5 eV": 0.25}, "shares_at_the_fermi_level_percent": {"Ru 4d": 58, "Te 5p": 19, "Sb 5p": 17, "Sb 5s": 1, "Te 5s": 1, "the rest": 4}, "states_at_the_fermi_level_per_eV_per_atom_of_its_element": {"Ru 4d": 0.83, "Sb 5s": 0.019, "Sb 5p": 0.24, "Te 5s": 0.018, "Te 5p": 0.27}}, "ground_state": {"method": "r²SCAN", "program": "our DFT code", "energy_above_hull_meV_per_atom": 92, "magnetic_order": "none"}, "notes_on_the_results": {"notes": ["Within 1.5 eV of the Fermi level the density of states, per eV and atom and averaged over about 0.1 eV, is highest (1.81) at the lower end of that range. Within 1.5 eV of the Fermi level it is lowest (0.12) at −0.55 eV.", "The remaining notes are on the crystal's structure and ground state.", "The crystal lies 92 meV per atom above another structure of this formula, one from our own calculations in space group P2_1/c.", "Another structure of this formula, one from the Materials Project in space group P2_1/c, lies 74 meV per atom below the crystal."]}, "run_times": {"this_property": ["Our DFT code, r²SCAN single point with density of states (6 atoms, 420 k-points, 2,160-point k-mesh for the density of states): 49 s on 16 vCPUs (Intel Xeon)."]}}